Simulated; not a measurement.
{"formula": "CaCoO3", "space_group": "Pnma", "property": "altermagnetism and spin splitting", "method": {"name": "r²SCAN+U (U = 2.3 eV on Co)", "program": "dft", "known_error": "Its classing of a given order agreed with a second analysis for all 137 antiferromagnets in our tests, so it is as sure as the calculated order and structure."}, "notes": ["The remaining notes are on the crystal's structure and ground state.", "r²SCAN+U can choose the wrong magnetic order, or give one to a crystal that really has none."], "caution": "The crystal's structure or ground state is in some doubt; see the notes after the results.", "structure": {"cell": {"a": 5.526, "b": 7.442, "c": 5.244}, "sites": [["Ca", "4c", 0.0601, 0.25, 0.4907], ["Co", "4a", 0, 0, 0], ["O", "4c", 0.4768, 0.25, 0.584], ["O", "8d", 0.1851, 0.5382, 0.7271]], "relaxed_in": "r²SCAN+U (U = 2.3 eV on Co)", "starting_structure": "a calculated one from the Open Quantum Materials Database"}, "values": {"is_altermagnet": false, "largest_spin_moment_within_a_sphere_μB": 2.27, "best_other_order_less_best_altermagnet_meV_per_magnetic_atom": -32}, "ground_state": {"method": "r²SCAN+U", "program": "dft", "energy_above_hull_meV_per_atom": 102, "magnetic_order": "antiferromagnetic"}, "notes_on_the_results": {"notes": ["In the calculated order, spins are parallel out to 3.72 Å, and opposed in half of the Co–Co pairs at 3.81 Å and in none at 5.24 Å. The real crystal's pattern can be another.", "It isn't an altermagnet, since a translation takes one spin's atoms to the other's, which makes the two spins' bands the same at every k-point. Of the orders that were searched, the best altermagnet lies 32 meV per Co higher. That compares the best order of each sort on the structure and k-points of the search's rougher runs, and so leaves out what each gains by relaxing.", "The remaining notes are on the crystal's structure and ground state.", "In its magnetic order, a distortion shifts atoms by up to 0.04 Å, which is averaged out in the structure that is given.", "The crystal comes out as a metal with its U, which suits insulators: a U favours moments, and an order of charges or orbitals that would open a gap can be missed."]}}